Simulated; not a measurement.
{"material": "amorphous Hf₀.₆Sc₀.₄O₁.₃₁N₀.₃₃ on 4H-SiC", "family": "amorphous insulators on GaN and silicon carbide", "design": {"channel": "4H-SiC", "host": "Hf", "guest": "Sc", "share": 0.4, "nitrogen": 0.2}, "what": "one periodic stack of amorphous Hf₀.₆Sc₀.₄O₁.₃₁N₀.₃₃ and 4H-SiC(0001), with two interfaces", "formula": "Hf23Sc15C120H24N15O58Si120", "method": "Quenched from the melt with the learned potential PET-MAD, and partly relaxed in r²SCAN with the channel's inner planes held. The barriers use this stack's line-up, HSE06 edges for the channel, and dielectric-dependent PBE0 edges for the vibrating glass. The channel is two mirrored halves, whose backs are capped with hydrogen and face each other across a gap.", "check_against_measurements": {"summary": "Barriers for holes were compared with 18 photoemission values from three groups, mostly of simple oxides on GaN. A change of insulator within one group's values was 0.63 eV off, against 1.03 eV for predicting no change, but among the metal oxides alone it was hardly better than predicting no change. Barriers for electrons failed the same check (1.6 eV off, no better than no change), and oxynitrides, the interface's own dipole and the other properties are unchecked.", "properties": {"barrier for holes": {"bar": "missed, with an error in a change of 0.63 eV, where 0.5 was allowed and predicting no change gives 1.03", "least_change_taken_as_resolved": "0.65 eV"}}, "failed": {"barrier for electrons": "an error in a change of 1.63 eV, against a bar of 0.50 and 1.60 for predicting no change"}}, "known_limit": "Against 12 measured cases on GaN and SiC, ten of this method's conduction edges were within about 0.8 eV, as often high as low. MgO's was about 3 eV too low, and that of an oxide of Al and Ti 1.5 eV too high. So a change in the barrier for electrons between insulators was no better than predicting none.", "caveats": ["By our own rule, a cell is partly crystallised if its cations' strongest Bragg peak is over half a perfect crystal's. Glassy ones have 0.15 to 0.4 of it, and some lie between.", "The hybrid's gaps of these glasses can miss those of real films by about 2 eV either way. Silica's is 9.9 eV against a measured 8.9 (Afanas'ev and Stesmans, 2000), and MgO's barriers on GaN are 2.3 eV for holes and 0.1 for electrons, against a measured 1.2 and 2.8 (Supardan and colleagues, 2019)."], "against_photoemission": "This very pair wasn't compared. In the check's HfO₂ on 4H-SiC, the insulator's conduction edge over the channel's valence edge is 0.23 eV above one group's measured value, and the barrier for holes is 0.57 eV above one group's measured value. Nitrogen moves the valence edge, and this design may miss by another amount.", "quench_ps": 13.8, "partly_crystallised": false, "strongest_bragg_peak_of_the_cations": 0.495, "barriers_ev": {"electrons": 0.039, "holes": 1.406}, "r2scan_gap_at_one_k_point_ev": 2.529, "largest_force_left_ev_angstrom": 0.119, "structure_from_learned_potential": {"lattice_angstrom": [[9.228, 5.328, 0.0], [-9.228, 5.328, 0.0], [0.0, 0.0, 43.662]], "sites_fractional": [["Si", 0.0013, 0.5016, 0.627], ["Si", 0.1671, 0.8352, 0.628], ["Si", 0.0007, 0.0023, 0.6264], ["Si", 0.1664, 0.3335, 0.6274], ["Si", 0.3355, 0.6675, 0.6278], ["Si", 0.333, 0.1666, 0.6276], ["Si", 0.5006, 0.5028, 0.6288], ["Si", 0.6696, 0.8376, 0.6287], ["Si", 0.5003, 0.0014, 0.6291], ["Si", 0.67, 0.3377, 0.6279], ["Si", 0.8368, 0.671, 0.6269], ["Si", 0.8349, 0.169, 0.6267], ["C", 0.1691, 0.6689, 0.6138], ["C", 0.3349, 0.0004, 0.6136], ["C", 0.1678, 0.1679, 0.6129], ["C", 0.3344, 0.5013, 0.6135], ["C", 0.5018, 0.8358, 0.6143], ["C", 0.5013, 0.3356, 0.6142], ["C", 0.6671, 0.6696, 0.614], ["C", 0.8337, 0.0018, 0.6129], ["C", 0.6665, 0.1682, 0.6141], ["C", 0.8348, 0.5021, 0.6128], ["C", 0.0027, 0.8367, 0.6127], ["C", 0.0005, 0.3347, 0.6128], ["Si", 0.1671, 0.6671, 0.5702], ["Si", 0.3337, 0.9999, 0.5702], ["Si", 0.1669, 0.1668, 0.5698], ["Si", 0.3337, 0.5003, 0.5702], ["Si", 0.5003, 0.8337, 0.5704], ["Si", 0.5002, 0.3339, 0.5704], ["Si", 0.6663, 0.6672, 0.5704], ["Si", 0.8331, 1.0, 0.5698], ["Si", 0.6662, 0.1667, 0.5703], ["Si", 0.8333, 0.5001, 0.5698], ["Si", 0.0007, 0.834, 0.5698], ["Si", 0.0001, 0.3335, 0.5698], ["C", 0.1667, 0.5, 0.5557], ["C", 0.3333, 0.8333, 0.5557], ["C", 0.1667, 1.0, 0.5557], ["C", 0.3333, 0.3333, 0.5557], ["C", 0.5, 0.6667, 0.5557], ["C", 0.5, 0.1667, 0.5557], ["C", 0.6667, 0.5, 0.5557], ["C", 0.8333, 0.8333, 0.5557], ["C", 0.6667, 1.0, 0.5557], ["C", 0.8333, 0.3333, 0.5557], ["C", 0.0, 0.6667, 0.5557], ["C", 0.0, 0.1667, 0.5557], ["Si", 0.1667, 0.5, 0.5123], ["Si", 0.3333, 0.8333, 0.5123], ["Si", 0.1667, 1.0, 0.5123], ["Si", 0.3333, 0.3333, 0.5123], ["Si", 0.5, 0.6667, 0.5123], ["Si", 0.5, 0.1667, 0.5123], ["Si", 0.6667, 0.5, 0.5123], ["Si", 0.8333, 0.8333, 0.5123], ["Si", 0.6667, 1.0, 0.5123], ["Si", 0.8333, 0.3333, 0.5123], ["Si", 0.0, 0.6667, 0.5123], ["Si", 0.0, 0.1667, 0.5123], ["C", 0.1667, 0.6667, 0.4979], ["C", 0.3333, 0.0, 0.4979], ["C", 0.1667, 0.1667, 0.4979], ["C", 0.3333, 0.5, 0.4979], ["C", 0.5, 0.8333, 0.4979], ["C", 0.5, 0.3333, 0.4979], ["C", 0.6667, 0.6667, 0.4979], ["C", 0.8333, 0.0, 0.4979], ["C", 0.6667, 0.1667, 0.4979], ["C", 0.8333, 0.5, 0.4979], ["C", 0.0, 0.8333, 0.4979], ["C", 0.0, 0.3333, 0.4979], ["Si", 0.1667, 0.6667, 0.4546], ["Si", 0.3333, 0.0, 0.4546], ["Si", 0.1667, 0.1667, 0.4546], ["Si", 0.3333, 0.5, 0.4546], ["Si", 0.5, 0.8333, 0.4546], ["Si", 0.5, 0.3333, 0.4546], ["Si", 0.6667, 0.6667, 0.4546], ["Si", 0.8333, 0.0, 0.4546], ["Si", 0.6667, 0.1667, 0.4546], ["Si", 0.8333, 0.5, 0.4546], ["Si", 0.0, 0.8333, 0.4546], ["Si", 0.0, 0.3333, 0.4546], ["C", 1.0, 0.5, 0.4404], ["C", 0.1667, 0.8333, 0.4404], ["C", 0.0, 0.0, 0.4404], ["C", 0.1667, 0.3333, 0.4404], ["C", 0.3333, 0.6667, 0.4404], ["C", 0.3333, 0.1667, 0.4404], ["C", 0.5, 0.5, 0.4404], ["C", 0.6667, 0.8333, 0.4404], ["C", 0.5, 1.0, 0.4404], ["C", 0.6667, 0.3333, 0.4404], ["C", 0.8333, 0.6667, 0.4404], ["C", 0.8333, 0.1667, 0.4404], ["Si", 1.0, 0.5, 0.397], ["Si", 0.1667, 0.8333, 0.397], ["Si", 0.0, 0.0, 0.397], ["Si", 0.1667, 0.3333, 0.397], ["Si", 0.3333, 0.6667, 0.397], ["Si", 0.3333, 0.1667, 0.397], ["Si", 0.5, 0.5, 0.397], ["Si", 0.6667, 0.8333, 0.397], ["Si", 0.5, 1.0, 0.397], ["Si", 0.6667, 0.3333, 0.397], ["Si", 0.8333, 0.6667, 0.397], ["Si", 0.8333, 0.1667, 0.397], ["C", 0.1667, 0.6667, 0.3825], ["C", 0.3333, 0.0, 0.3825], ["C", 0.1667, 0.1667, 0.3825], ["C", 0.3333, 0.5, 0.3825], ["C", 0.5, 0.8333, 0.3825], ["C", 0.5, 0.3333, 0.3825], ["C", 0.6667, 0.6667, 0.3825], ["C", 0.8333, 0.0, 0.3825], ["C", 0.6667, 0.1667, 0.3825], ["C", 0.8333, 0.5, 0.3825], ["C", 0.0, 0.8333, 0.3825], ["C", 0.0, 0.3333, 0.3825], ["H", 0.1667, 0.6667, 0.358], ["H", 0.3333, 0.0, 0.358], ["H", 0.1667, 0.1667, 0.358], ["H", 0.3333, 0.5, 0.358], ["H", 0.5, 0.8333, 0.358], ["H", 0.5, 0.3333, 0.358], ["H", 0.6667, 0.6667, 0.358], ["H", 0.8333, 0.0, 0.358], ["H", 0.6667, 0.1667, 0.358], ["H", 0.8333, 0.5, 0.358], ["H", 0.0, 0.8333, 0.358], ["H", 0.0, 0.3333, 0.358], ["Si", 0.9975, 0.5013, 0.9987], ["Si", 0.1692, 0.8359, 0.0002], ["Si", 0.9969, 0.9974, 0.999], ["Si", 0.1601, 0.3341, 0.0014], ["Si", 0.3317, 0.6665, 0.0], ["Si", 0.3322, 0.1667, 0.9987], ["Si", 0.4991, 0.4996, 0.0004], ["Si", 0.6652, 0.833, 0.9984], ["Si", 0.4978, 0.0018, 0.9978], ["Si", 0.6652, 0.3351, 0.9996], ["Si", 0.8296, 0.6646, 0.0006], ["Si", 0.8316, 0.1679, 0.9984], ["C", 0.1651, 0.6674, 0.0138], ["C", 0.3332, 0.0017, 0.0139], ["C", 0.1637, 0.166, 0.0133], ["C", 0.3307, 0.499, 0.0145], ["C", 0.4997, 0.8353, 0.0134], ["C", 0.4975, 0.3323, 0.0145], ["C", 0.6653, 0.6677, 0.0143], ["C", 0.8321, 0.0003, 0.0133], ["C", 0.6648, 0.1665, 0.0134], ["C", 0.8322, 0.501, 0.0142], ["C", 0.9992, 0.8325, 0.0137], ["C", 0.9954, 0.3343, 0.0144], ["Si", 0.1663, 0.6668, 0.0574], ["Si", 0.3339, 0.0005, 0.0574], ["Si", 0.1661, 0.1664, 0.0573], ["Si", 0.3329, 0.4999, 0.0578], ["Si", 0.5004, 0.8344, 0.057], ["Si", 0.4995, 0.3328, 0.0575], ["Si", 0.6664, 0.667, 0.0576], ["Si", 0.833, 0.0001, 0.057], ["Si", 0.6662, 0.1662, 0.057], ["Si", 0.8332, 0.5001, 0.0575], ["Si", 0.9999, 0.8332, 0.0575], ["Si", 0.9988, 0.3334, 0.0576], ["C", 0.1667, 0.5, 0.072], ["C", 0.3333, 0.8333, 0.072], ["C", 0.1667, 1.0, 0.072], ["C", 0.3333, 0.3333, 0.072], ["C", 0.5, 0.6667, 0.072], ["C", 0.5, 0.1667, 0.072], ["C", 0.6667, 0.5, 0.072], ["C", 0.8333, 0.8333, 0.072], ["C", 0.6667, 1.0, 0.072], ["C", 0.8333, 0.3333, 0.072], ["C", 0.0, 0.6667, 0.072], ["C", 0.0, 0.1667, 0.072], ["Si", 0.1667, 0.5, 0.1153], ["Si", 0.3333, 0.8333, 0.1153], ["Si", 0.1667, 1.0, 0.1153], ["Si", 0.3333, 0.3333, 0.1153], ["Si", 0.5, 0.6667, 0.1153], ["Si", 0.5, 0.1667, 0.1153], ["Si", 0.6667, 0.5, 0.1153], ["Si", 0.8333, 0.8333, 0.1153], ["Si", 0.6667, 1.0, 0.1153], ["Si", 0.8333, 0.3333, 0.1153], ["Si", 0.0, 0.6667, 0.1153], ["Si", 0.0, 0.1667, 0.1153], ["C", 0.1667, 0.6667, 0.1298], ["C", 0.3333, 0.0, 0.1298], ["C", 0.1667, 0.1667, 0.1298], ["C", 0.3333, 0.5, 0.1298], ["C", 0.5, 0.8333, 0.1298], ["C", 0.5, 0.3333, 0.1298], ["C", 0.6667, 0.6667, 0.1298], ["C", 0.8333, 0.0, 0.1298], ["C", 0.6667, 0.1667, 0.1298], ["C", 0.8333, 0.5, 0.1298], ["C", 0.0, 0.8333, 0.1298], ["C", 0.0, 0.3333, 0.1298], ["Si", 0.1667, 0.6667, 0.173], ["Si", 0.3333, 0.0, 0.173], ["Si", 0.1667, 0.1667, 0.173], ["Si", 0.3333, 0.5, 0.173], ["Si", 0.5, 0.8333, 0.173], ["Si", 0.5, 0.3333, 0.173], ["Si", 0.6667, 0.6667, 0.173], ["Si", 0.8333, 0.0, 0.173], ["Si", 0.6667, 0.1667, 0.173], ["Si", 0.8333, 0.5, 0.173], ["Si", 0.0, 0.8333, 0.173], ["Si", 0.0, 0.3333, 0.173], ["C", 1.0, 0.5, 0.1873], ["C", 0.1667, 0.8333, 0.1873], ["C", 0.0, 0.0, 0.1873], ["C", 0.1667, 0.3333, 0.1873], ["C", 0.3333, 0.6667, 0.1873], ["C", 0.3333, 0.1667, 0.1873], ["C", 0.5, 0.5, 0.1873], ["C", 0.6667, 0.8333, 0.1873], ["C", 0.5, 1.0, 0.1873], ["C", 0.6667, 0.3333, 0.1873], ["C", 0.8333, 0.6667, 0.1873], ["C", 0.8333, 0.1667, 0.1873], ["Si", 1.0, 0.5, 0.2307], ["Si", 0.1667, 0.8333, 0.2307], ["Si", 0.0, 0.0, 0.2307], ["Si", 0.1667, 0.3333, 0.2307], ["Si", 0.3333, 0.6667, 0.2307], ["Si", 0.3333, 0.1667, 0.2307], ["Si", 0.5, 0.5, 0.2307], ["Si", 0.6667, 0.8333, 0.2307], ["Si", 0.5, 1.0, 0.2307], ["Si", 0.6667, 0.3333, 0.2307], ["Si", 0.8333, 0.6667, 0.2307], ["Si", 0.8333, 0.1667, 0.2307], ["C", 0.1667, 0.6667, 0.2451], ["C", 0.3333, 0.0, 0.2451], ["C", 0.1667, 0.1667, 0.2451], ["C", 0.3333, 0.5, 0.2451], ["C", 0.5, 0.8333, 0.2451], ["C", 0.5, 0.3333, 0.2451], ["C", 0.6667, 0.6667, 0.2451], ["C", 0.8333, 0.0, 0.2451], ["C", 0.6667, 0.1667, 0.2451], ["C", 0.8333, 0.5, 0.2451], ["C", 0.0, 0.8333, 0.2451], ["C", 0.0, 0.3333, 0.2451], ["H", 0.1667, 0.6667, 0.2696], ["H", 0.3333, 0.0, 0.2696], ["H", 0.1667, 0.1667, 0.2696], ["H", 0.3333, 0.5, 0.2696], ["H", 0.5, 0.8333, 0.2696], ["H", 0.5, 0.3333, 0.2696], ["H", 0.6667, 0.6667, 0.2696], ["H", 0.8333, 0.0, 0.2696], ["H", 0.6667, 0.1667, 0.2696], ["H", 0.8333, 0.5, 0.2696], ["H", 0.0, 0.8333, 0.2696], ["H", 0.0, 0.3333, 0.2696], ["Sc", 0.0455, 0.7038, 0.8084], ["Hf", 0.3859, 0.2676, 0.7542], ["O", 0.676, 0.3424, 0.6661], ["O", 0.8009, 0.3002, 0.8982], ["N", 0.6648, 0.8287, 0.9583], ["N", 0.3227, 0.0965, 0.7242], ["O", 0.2968, 0.1898, 0.85], ["O", 0.5523, 0.3731, 0.7206], ["Sc", 0.0979, 0.6671, 0.6984], ["O", 0.5924, 0.9697, 0.784], ["N", 0.3289, 0.6673, 0.845], ["Hf", 0.5127, 0.6801, 0.8618], ["O", 0.1189, 0.3401, 0.8398], ["Sc", 0.2613, 0.9245, 0.7529], ["N", 0.5012, 0.5006, 0.841], ["N", 0.9984, 0.0191, 0.8423], ["Hf", 0.6515, 0.0967, 0.8682], ["O", 0.8174, 0.1688, 0.8384], ["O", 0.3255, 0.8306, 0.906], ["O", 0.0742, 0.8138, 0.7244], ["N", 0.3246, 0.1658, 0.9588], ["O", 0.4262, 0.6504, 0.7859], ["Hf", 0.6794, 0.5199, 0.8178], ["Sc", 0.9229, 0.8203, 0.7512], ["O", 0.9854, 0.9782, 0.9608], ["O", 0.7594, 0.8147, 0.7843], ["N", 0.4877, 0.0029, 0.9576], ["Hf", 0.2063, 0.0615, 0.8137], ["O", 0.1608, 0.835, 0.6657], ["O", 0.1467, 0.5108, 0.7176], ["Hf", 0.1224, 0.2076, 0.8703], ["O", 0.8272, 0.6659, 0.9619], ["O", 0.8619, 0.6046, 0.7826], ["O", 0.4987, 0.1616, 0.8994], ["O", 0.7901, 0.3128, 0.7807], ["O", 0.2694, 0.3404, 0.7308], ["O", 0.1505, 0.8617, 0.8408], ["N", 0.5053, 0.6714, 0.9068], ["Sc", 0.6685, 0.1941, 0.9368], ["Sc", 0.7401, 0.4358, 0.7518], ["Hf", 0.1847, 0.6617, 0.8797], ["O", 0.8403, 0.6739, 0.6637], ["N", 0.9994, 0.6764, 0.8963], ["Sc", 0.8637, 0.3401, 0.6949], ["O", 0.6765, 0.8575, 0.6667], ["Hf", 0.8387, 0.0072, 0.9336], ["O", 0.2224, 0.2399, 0.7877], ["O", 0.3336, 0.6685, 0.9628], ["O", 0.3687, 0.1014, 0.785], ["O", 0.848, 0.8253, 0.9083], ["Hf", 0.2726, 0.6318, 0.7539], ["Sc", 0.0843, 0.2711, 0.7545], ["O", 0.8388, 0.1705, 0.6648], ["Sc", 0.3033, 0.4701, 0.6937], ["Hf", 0.9997, 0.7915, 0.9346], ["O", 0.167, 0.3335, 0.6644], ["Hf", 0.3206, 0.3387, 0.9423], ["N", 0.5628, 0.4637, 0.7764], ["O", 0.9949, 0.1698, 0.9062], ["N", 0.32, 0.8059, 0.724], ["O", 0.3151, 0.3243, 0.8971], ["Hf", 0.9549, 0.352, 0.8128], ["O", 0.9866, 0.5249, 0.8387], ["O", 0.4992, 0.9996, 0.6677], ["Hf", 0.5908, 0.6563, 0.7599], ["O", 0.998, 0.5, 0.9614], ["Sc", 0.83, 0.4855, 0.8793], ["O", 0.9127, 0.2087, 0.723], ["Sc", 0.2964, 0.4617, 0.8129], ["O", 0.9958, 0.0059, 0.6643], ["N", 0.1261, 0.4487, 0.7822], ["O", 0.9839, 0.0014, 0.7244], ["O", 0.6685, 0.3394, 0.9627], ["O", 0.5008, 0.5062, 0.6668], ["Hf", 0.7302, 0.1204, 0.756], ["O", 0.7378, 0.6824, 0.7276], ["O", 0.8406, 0.6818, 0.8425], ["O", 0.9044, 0.1404, 0.7834], ["O", 0.6626, 0.0017, 0.9075], ["O", 0.8699, 0.5139, 0.7152], ["Sc", 0.1491, 0.9951, 0.6943], ["O", 0.6519, 0.4906, 0.899], ["Hf", 0.9883, 0.8448, 0.8689], ["Sc", 0.0044, 0.3616, 0.9321], ["O", 0.1528, 0.3376, 0.9627], ["O", 0.4506, 0.6456, 0.7248], ["O", 0.4753, 0.0236, 0.8427], ["O", 0.3278, 0.153, 0.6649], ["O", 0.0809, 0.8959, 0.7836], ["Hf", 0.4422, 0.8601, 0.817], ["O", 0.1403, 0.9681, 0.9052], ["O", 0.6724, 0.2193, 0.7241], ["O", 0.6622, 0.3598, 0.8453], ["O", 0.1402, 0.4862, 0.8997], ["N", 0.4988, 0.4974, 0.9612], ["Hf", 0.8516, 0.0232, 0.6947], ["O", 0.6704, 0.9504, 0.7222], ["N", 0.8363, 0.1704, 0.9585], ["O", 0.1731, 0.8473, 0.9615], ["N", 0.6297, 0.8836, 0.8435], ["Hf", 0.6469, 0.6391, 0.9314], ["Sc", 0.6899, 0.5411, 0.6914], ["Hf", 0.3347, 0.0196, 0.9289], ["O", 0.3447, 0.6687, 0.6662], ["Hf", 0.8127, 0.9811, 0.8175], ["O", 0.2502, 0.7696, 0.7869], ["Sc", 0.4955, 0.1839, 0.6953], ["Hf", 0.4766, 0.8128, 0.9347], ["O", 0.0011, 0.5012, 0.6644], ["Hf", 0.4824, 0.8316, 0.697], ["Hf", 0.4873, 0.3314, 0.8727]]}, "structure_after_r2scan": {"lattice_angstrom": [[9.228, 5.328, 0.0], [-9.228, 5.328, 0.0], [0.0, 0.0, 43.662]], "sites_fractional": [["Si", 0.0015, 0.5001, 0.6271], ["Si", 0.1672, 0.8336, 0.628], ["Si", 0.0012, 0.0011, 0.6264], ["Si", 0.1667, 0.332, 0.6277], ["Si", 0.3355, 0.666, 0.6281], ["Si", 0.3331, 0.165, 0.6278], ["Si", 0.501, 0.501, 0.6289], ["Si", 0.6701, 0.836, 0.6287], ["Si", 0.5005, 1.0, 0.6292], ["Si", 0.6704, 0.3361, 0.6279], ["Si", 0.8371, 0.6694, 0.6272], ["Si", 0.8353, 0.1674, 0.6268], ["C", 0.1692, 0.6675, 0.614], ["C", 0.335, 0.9993, 0.6137], ["C", 0.1682, 0.1669, 0.6131], ["C", 0.3347, 0.5001, 0.6138], ["C", 0.5018, 0.8343, 0.6145], ["C", 0.5015, 0.3341, 0.6144], ["C", 0.6676, 0.6682, 0.6141], ["C", 0.8342, 0.0007, 0.613], ["C", 0.6669, 0.1668, 0.6143], ["C", 0.8353, 0.501, 0.613], ["C", 0.0027, 0.8353, 0.6129], ["C", 0.0009, 0.3334, 0.613], ["Si", 0.1672, 0.6669, 0.5703], ["Si", 0.3337, 0.9996, 0.5703], ["Si", 0.167, 0.1667, 0.57], ["Si", 0.3337, 0.5, 0.5703], ["Si", 0.5002, 0.8335, 0.5705], ["Si", 0.5002, 0.3336, 0.5705], ["Si", 0.6664, 0.6669, 0.5705], ["Si", 0.8332, 0.9998, 0.5698], ["Si", 0.6663, 0.1665, 0.5704], ["Si", 0.8334, 0.4999, 0.57], ["Si", 0.0006, 0.8337, 0.5699], ["Si", 0.0001, 0.3332, 0.5699], ["C", 0.1667, 0.5, 0.5557], ["C", 0.3333, 0.8333, 0.5557], ["C", 0.1667, 1.0, 0.5557], ["C", 0.3333, 0.3333, 0.5557], ["C", 0.5, 0.6667, 0.5557], ["C", 0.5, 0.1667, 0.5557], ["C", 0.6667, 0.5, 0.5557], ["C", 0.8333, 0.8333, 0.5557], ["C", 0.6667, 1.0, 0.5557], ["C", 0.8333, 0.3333, 0.5557], ["C", 0.0, 0.6667, 0.5557], ["C", 0.0, 0.1667, 0.5557], ["Si", 0.1667, 0.5, 0.5123], ["Si", 0.3333, 0.8333, 0.5123], ["Si", 0.1667, 1.0, 0.5123], ["Si", 0.3333, 0.3333, 0.5123], ["Si", 0.5, 0.6667, 0.5123], ["Si", 0.5, 0.1667, 0.5123], ["Si", 0.6667, 0.5, 0.5123], ["Si", 0.8333, 0.8333, 0.5123], ["Si", 0.6667, 1.0, 0.5123], ["Si", 0.8333, 0.3333, 0.5123], ["Si", 0.0, 0.6667, 0.5123], ["Si", 0.0, 0.1667, 0.5123], ["C", 0.1667, 0.6667, 0.4979], ["C", 0.3333, 0.0, 0.4979], ["C", 0.1667, 0.1667, 0.4979], ["C", 0.3333, 0.5, 0.4979], ["C", 0.5, 0.8333, 0.4979], ["C", 0.5, 0.3333, 0.4979], ["C", 0.6667, 0.6667, 0.4979], ["C", 0.8333, 0.0, 0.4979], ["C", 0.6667, 0.1667, 0.4979], ["C", 0.8333, 0.5, 0.4979], ["C", 0.0, 0.8333, 0.4979], ["C", 0.0, 0.3333, 0.4979], ["Si", 0.1667, 0.6667, 0.4546], ["Si", 0.3333, 0.0, 0.4546], ["Si", 0.1667, 0.1667, 0.4546], ["Si", 0.3333, 0.5, 0.4546], ["Si", 0.5, 0.8333, 0.4546], ["Si", 0.5, 0.3333, 0.4546], ["Si", 0.6667, 0.6667, 0.4546], ["Si", 0.8333, 0.0, 0.4546], ["Si", 0.6667, 0.1667, 0.4546], ["Si", 0.8333, 0.5, 0.4546], ["Si", 0.0, 0.8333, 0.4546], ["Si", 0.0, 0.3333, 0.4546], ["C", 1.0, 0.5, 0.4404], ["C", 0.1667, 0.8333, 0.4404], ["C", 0.0, 0.0, 0.4404], ["C", 0.1667, 0.3333, 0.4404], ["C", 0.3333, 0.6667, 0.4404], ["C", 0.3333, 0.1667, 0.4404], ["C", 0.5, 0.5, 0.4404], ["C", 0.6667, 0.8333, 0.4404], ["C", 0.5, 1.0, 0.4404], ["C", 0.6667, 0.3333, 0.4404], ["C", 0.8333, 0.6667, 0.4404], ["C", 0.8333, 0.1667, 0.4404], ["Si", 1.0, 0.5, 0.397], ["Si", 0.1667, 0.8333, 0.397], ["Si", 0.0, 0.0, 0.397], ["Si", 0.1667, 0.3333, 0.397], ["Si", 0.3333, 0.6667, 0.397], ["Si", 0.3333, 0.1667, 0.397], ["Si", 0.5, 0.5, 0.397], ["Si", 0.6667, 0.8333, 0.397], ["Si", 0.5, 1.0, 0.397], ["Si", 0.6667, 0.3333, 0.397], ["Si", 0.8333, 0.6667, 0.397], ["Si", 0.8333, 0.1667, 0.397], ["C", 0.1667, 0.6667, 0.3825], ["C", 0.3333, 0.0, 0.3825], ["C", 0.1667, 0.1667, 0.3825], ["C", 0.3333, 0.5, 0.3825], ["C", 0.5, 0.8333, 0.3825], ["C", 0.5, 0.3333, 0.3825], ["C", 0.6667, 0.6667, 0.3825], ["C", 0.8333, 0.0, 0.3825], ["C", 0.6667, 0.1667, 0.3825], ["C", 0.8333, 0.5, 0.3825], ["C", 0.0, 0.8333, 0.3825], ["C", 0.0, 0.3333, 0.3825], ["H", 0.1667, 0.6667, 0.358], ["H", 0.3333, 0.0, 0.358], ["H", 0.1667, 0.1667, 0.358], ["H", 0.3333, 0.5, 0.358], ["H", 0.5, 0.8333, 0.358], ["H", 0.5, 0.3333, 0.358], ["H", 0.6667, 0.6667, 0.358], ["H", 0.8333, 0.0, 0.358], ["H", 0.6667, 0.1667, 0.358], ["H", 0.8333, 0.5, 0.358], ["H", 0.0, 0.8333, 0.358], ["H", 0.0, 0.3333, 0.358], ["Si", 0.9975, 0.4999, 0.999], ["Si", 0.1686, 0.8345, 0.0006], ["Si", 0.9968, 0.9959, 0.9994], ["Si", 0.1605, 0.3334, 0.0016], ["Si", 0.3314, 0.6652, 0.0004], ["Si", 0.332, 0.166, 0.9988], ["Si", 0.4987, 0.4975, 0.0006], ["Si", 0.6649, 0.831, 0.9983], ["Si", 0.4971, 1.0, 0.9979], ["Si", 0.6651, 0.3332, 0.9998], ["Si", 0.8295, 0.6629, 0.001], ["Si", 0.832, 0.1664, 0.9985], ["C", 0.165, 0.6663, 0.0139], ["C", 0.3327, 0.0006, 0.014], ["C", 0.1636, 0.1652, 0.0134], ["C", 0.3308, 0.4983, 0.0147], ["C", 0.4994, 0.8337, 0.0135], ["C", 0.4979, 0.331, 0.0146], ["C", 0.6652, 0.666, 0.0144], ["C", 0.8319, 0.9987, 0.0134], ["C", 0.6649, 0.1651, 0.0135], ["C", 0.832, 0.4993, 0.0144], ["C", 0.999, 0.8311, 0.0139], ["C", 0.9959, 0.3333, 0.0145], ["Si", 0.1662, 0.6665, 0.0574], ["Si", 0.3338, 0.0005, 0.0574], ["Si", 0.166, 0.1661, 0.0573], ["Si", 0.333, 0.4997, 0.0578], ["Si", 0.5005, 0.834, 0.0571], ["Si", 0.4994, 0.3324, 0.0575], ["Si", 0.6663, 0.6666, 0.0576], ["Si", 0.8328, 0.9998, 0.0571], ["Si", 0.6661, 0.1658, 0.057], ["Si", 0.8331, 0.4997, 0.0576], ["Si", 0.9998, 0.8329, 0.0576], ["Si", 0.9988, 0.3332, 0.0576], ["C", 0.1667, 0.5, 0.072], ["C", 0.3333, 0.8333, 0.072], ["C", 0.1667, 1.0, 0.072], ["C", 0.3333, 0.3333, 0.072], ["C", 0.5, 0.6667, 0.072], ["C", 0.5, 0.1667, 0.072], ["C", 0.6667, 0.5, 0.072], ["C", 0.8333, 0.8333, 0.072], ["C", 0.6667, 1.0, 0.072], ["C", 0.8333, 0.3333, 0.072], ["C", 0.0, 0.6667, 0.072], ["C", 0.0, 0.1667, 0.072], ["Si", 0.1667, 0.5, 0.1153], ["Si", 0.3333, 0.8333, 0.1153], ["Si", 0.1667, 1.0, 0.1153], ["Si", 0.3333, 0.3333, 0.1153], ["Si", 0.5, 0.6667, 0.1153], ["Si", 0.5, 0.1667, 0.1153], ["Si", 0.6667, 0.5, 0.1153], ["Si", 0.8333, 0.8333, 0.1153], ["Si", 0.6667, 1.0, 0.1153], ["Si", 0.8333, 0.3333, 0.1153], ["Si", 0.0, 0.6667, 0.1153], ["Si", 0.0, 0.1667, 0.1153], ["C", 0.1667, 0.6667, 0.1298], ["C", 0.3333, 0.0, 0.1298], ["C", 0.1667, 0.1667, 0.1298], ["C", 0.3333, 0.5, 0.1298], ["C", 0.5, 0.8333, 0.1298], ["C", 0.5, 0.3333, 0.1298], ["C", 0.6667, 0.6667, 0.1298], ["C", 0.8333, 0.0, 0.1298], ["C", 0.6667, 0.1667, 0.1298], ["C", 0.8333, 0.5, 0.1298], ["C", 0.0, 0.8333, 0.1298], ["C", 0.0, 0.3333, 0.1298], ["Si", 0.1667, 0.6667, 0.173], ["Si", 0.3333, 0.0, 0.173], ["Si", 0.1667, 0.1667, 0.173], ["Si", 0.3333, 0.5, 0.173], ["Si", 0.5, 0.8333, 0.173], ["Si", 0.5, 0.3333, 0.173], ["Si", 0.6667, 0.6667, 0.173], ["Si", 0.8333, 0.0, 0.173], ["Si", 0.6667, 0.1667, 0.173], ["Si", 0.8333, 0.5, 0.173], ["Si", 0.0, 0.8333, 0.173], ["Si", 0.0, 0.3333, 0.173], ["C", 1.0, 0.5, 0.1873], ["C", 0.1667, 0.8333, 0.1873], ["C", 0.0, 0.0, 0.1873], ["C", 0.1667, 0.3333, 0.1873], ["C", 0.3333, 0.6667, 0.1873], ["C", 0.3333, 0.1667, 0.1873], ["C", 0.5, 0.5, 0.1873], ["C", 0.6667, 0.8333, 0.1873], ["C", 0.5, 1.0, 0.1873], ["C", 0.6667, 0.3333, 0.1873], ["C", 0.8333, 0.6667, 0.1873], ["C", 0.8333, 0.1667, 0.1873], ["Si", 1.0, 0.5, 0.2307], ["Si", 0.1667, 0.8333, 0.2307], ["Si", 0.0, 0.0, 0.2307], ["Si", 0.1667, 0.3333, 0.2307], ["Si", 0.3333, 0.6667, 0.2307], ["Si", 0.3333, 0.1667, 0.2307], ["Si", 0.5, 0.5, 0.2307], ["Si", 0.6667, 0.8333, 0.2307], ["Si", 0.5, 1.0, 0.2307], ["Si", 0.6667, 0.3333, 0.2307], ["Si", 0.8333, 0.6667, 0.2307], ["Si", 0.8333, 0.1667, 0.2307], ["C", 0.1667, 0.6667, 0.2451], ["C", 0.3333, 0.0, 0.2451], ["C", 0.1667, 0.1667, 0.2451], ["C", 0.3333, 0.5, 0.2451], ["C", 0.5, 0.8333, 0.2451], ["C", 0.5, 0.3333, 0.2451], ["C", 0.6667, 0.6667, 0.2451], ["C", 0.8333, 0.0, 0.2451], ["C", 0.6667, 0.1667, 0.2451], ["C", 0.8333, 0.5, 0.2451], ["C", 0.0, 0.8333, 0.2451], ["C", 0.0, 0.3333, 0.2451], ["H", 0.1667, 0.6667, 0.2696], ["H", 0.3333, 0.0, 0.2696], ["H", 0.1667, 0.1667, 0.2696], ["H", 0.3333, 0.5, 0.2696], ["H", 0.5, 0.8333, 0.2696], ["H", 0.5, 0.3333, 0.2696], ["H", 0.6667, 0.6667, 0.2696], ["H", 0.8333, 0.0, 0.2696], ["H", 0.6667, 0.1667, 0.2696], ["H", 0.8333, 0.5, 0.2696], ["H", 0.0, 0.8333, 0.2696], ["H", 0.0, 0.3333, 0.2696], ["Sc", 0.0509, 0.6992, 0.8082], ["Hf", 0.3886, 0.2646, 0.7545], ["O", 0.6772, 0.3405, 0.6663], ["O", 0.8051, 0.2982, 0.8986], ["N", 0.665, 0.8254, 0.9583], ["N", 0.3232, 0.093, 0.7243], ["O", 0.2981, 0.1818, 0.85], ["O", 0.5552, 0.3676, 0.7209], ["Sc", 0.1014, 0.6633, 0.6981], ["O", 0.6104, 0.9679, 0.786], ["N", 0.3341, 0.6608, 0.8449], ["Hf", 0.5172, 0.6754, 0.8626], ["O", 0.1223, 0.336, 0.84], ["Sc", 0.2631, 0.9206, 0.7527], ["N", 0.5029, 0.4949, 0.8411], ["N", 0.999, 0.0129, 0.8422], ["Hf", 0.6533, 0.0874, 0.8679], ["O", 0.8215, 0.1641, 0.8387], ["O", 0.3259, 0.8268, 0.9062], ["O", 0.0778, 0.8094, 0.7245], ["N", 0.3245, 0.1659, 0.9589], ["O", 0.4319, 0.6496, 0.7861], ["Hf", 0.6815, 0.5145, 0.8179], ["Sc", 0.9262, 0.8157, 0.7511], ["O", 0.9844, 0.9756, 0.9613], ["O", 0.7627, 0.8065, 0.7849], ["N", 0.487, 1.0, 0.9577], ["Hf", 0.208, 0.0578, 0.8132], ["O", 0.1618, 0.8322, 0.6658], ["O", 0.1503, 0.5081, 0.7179], ["Hf", 0.1236, 0.2012, 0.8702], ["O", 0.827, 0.6633, 0.9624], ["O", 0.8661, 0.5985, 0.7832], ["O", 0.4998, 0.1573, 0.8998], ["O", 0.7929, 0.3079, 0.781], ["O", 0.2761, 0.3422, 0.7314], ["O", 0.15, 0.8526, 0.8414], ["N", 0.5047, 0.6655, 0.9074], ["Sc", 0.6689, 0.191, 0.9365], ["Sc", 0.7432, 0.4319, 0.7519], ["Hf", 0.1871, 0.6586, 0.8795], ["O", 0.8408, 0.6712, 0.664], ["N", 0.0009, 0.6701, 0.8968], ["Sc", 0.8641, 0.3358, 0.6947], ["O", 0.6776, 0.8548, 0.6668], ["Hf", 0.8405, 0.0038, 0.9337], ["O", 0.2223, 0.2316, 0.7874], ["O", 0.3337, 0.6676, 0.9632], ["O", 0.3723, 0.097, 0.785], ["O", 0.8483, 0.8194, 0.9088], ["Hf", 0.2783, 0.6286, 0.7538], ["Sc", 0.0891, 0.2698, 0.7545], ["O", 0.8385, 0.167, 0.6649], ["Sc", 0.3068, 0.4679, 0.6935], ["Hf", 0.9996, 0.7852, 0.9349], ["O", 0.1676, 0.3314, 0.6647], ["Hf", 0.3188, 0.3372, 0.9417], ["N", 0.5659, 0.4607, 0.7765], ["O", 0.0001, 0.1673, 0.9067], ["N", 0.3252, 0.8039, 0.7245], ["O", 0.3171, 0.319, 0.8967], ["Hf", 0.9588, 0.3474, 0.8131], ["O", 0.9923, 0.5208, 0.839], ["O", 0.5005, 0.9979, 0.6679], ["Hf", 0.5945, 0.6529, 0.7598], ["O", 0.9977, 0.4984, 0.9617], ["Sc", 0.8307, 0.4819, 0.8788], ["O", 0.9157, 0.2058, 0.723], ["Sc", 0.3014, 0.4637, 0.814], ["O", 0.9969, 0.0037, 0.6643], ["N", 0.1318, 0.4471, 0.7827], ["O", 0.9842, 0.9958, 0.7244], ["O", 0.669, 0.3348, 0.9628], ["O", 0.502, 0.5032, 0.667], ["Hf", 0.7373, 0.1187, 0.756], ["O", 0.7411, 0.6736, 0.7281], ["O", 0.8391, 0.6708, 0.8444], ["O", 0.9118, 0.1398, 0.7834], ["O", 0.6638, 0.998, 0.908], ["O", 0.8737, 0.51, 0.7154], ["Sc", 0.15, 0.9911, 0.694], ["O", 0.6507, 0.4836, 0.8997], ["Hf", 0.9892, 0.8396, 0.8691], ["Sc", 0.0041, 0.3606, 0.9323], ["O", 0.1546, 0.3373, 0.963], ["O", 0.4546, 0.6444, 0.7246], ["O", 0.4767, 0.0157, 0.8426], ["O", 0.3284, 0.1516, 0.6652], ["O", 0.0833, 0.8893, 0.7837], ["Hf", 0.4469, 0.854, 0.8168], ["O", 0.1393, 0.9624, 0.9056], ["O", 0.6746, 0.2147, 0.7244], ["O", 0.6628, 0.354, 0.8452], ["O", 0.146, 0.4874, 0.9007], ["N", 0.4962, 0.4923, 0.9614], ["Hf", 0.8528, 0.0199, 0.6945], ["O", 0.6734, 0.9461, 0.7227], ["N", 0.8373, 0.1671, 0.9587], ["O", 0.1726, 0.8463, 0.9619], ["N", 0.6348, 0.8814, 0.845], ["Hf", 0.6468, 0.6331, 0.9318], ["Sc", 0.6912, 0.5357, 0.6913], ["Hf", 0.3344, 0.0177, 0.9292], ["O", 0.3442, 0.6662, 0.6665], ["Hf", 0.8128, 0.977, 0.8169], ["O", 0.2553, 0.7661, 0.787], ["Sc", 0.4967, 0.1807, 0.6951], ["Hf", 0.4763, 0.8088, 0.9349], ["O", 0.0019, 0.4978, 0.6646], ["Hf", 0.4859, 0.8297, 0.6969], ["Hf", 0.4877, 0.3233, 0.8728]]}, "definitions": "The barrier for holes is the channel's valence edge less the insulator's, and that for electrons is the insulator's conduction edge less the channel's. By our own rule, the glass's valence edge passes over one filled level for every 20 anions, which in oxides usually puts it 0.2 to 0.7 eV under the highest, and with nitrogen can put it further. Its conduction edge passes over up to as many empty levels that are spread over fewer than ten atoms.", "run_times": ["r²SCAN and HSE06 on the channel's crystal (8 atoms): 8 s on 16 vCPUs (Intel Xeon).", "melt, quench and vibrations of the glass with PET-MAD, 6 runs (105 atoms): 1,985 to 2,296 s each on 4 vCPUs (AMD EPYC).", "r²SCAN relaxation of the glass in the DFT code, 6 runs (105 atoms): 165 to 854 s each on 16 vCPUs (AMD EPYC, Intel Xeon).", "levels of the glass in the DFT code, once with HSE06 and twice with dielectric-dependent PBE0, 6 runs (105 atoms): 443 to 799 s each on 16 vCPUs (AMD EPYC, Intel Xeon).", "melt and quench of the insulator on the channel with PET-MAD, 10 runs (279 atoms): 858 to 1,292 s each on 16 vCPUs (AMD EPYC, Intel Xeon).", "r²SCAN relaxation of the stack in the DFT code, 10 runs (375 atoms): 263 to 704 s each on 16 vCPUs (AMD EPYC, Intel Xeon)."]}